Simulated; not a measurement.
{"formula": "CaNiO3", "space_group": "I4/mcm", "property": "relaxed structure and formation energy", "method": {"name": "r²SCAN+U (U = 2.4 eV on Ni)", "program": "dft", "known_error": "On oxides and halides with a U in our tests, it missed measured formation enthalpies by 0.03 eV per atom and volumes by 1% on average. Its competing phases and elements may have used any of our builds. Put on one zero, their energies agreed within 0.13 meV per atom in nine of ten, but about one magnetic run in fifty ended in another state."}, "notes": ["A learned potential took the relaxation's first steps, and DFT finished it. No distortion of lower symmetry was looked for, except any that an order of spins or orbitals brings, so the crystal may be unstable against one.", "The hull is built from a list of measured and predicted phases of these elements, in the same method. Most of those were relaxed by a learned potential and then loosely by DFT, which in a few left the potential's cell as it was.", "The energies of the metals with a U, and of O₂, F₂ and Cl₂, each have a shift that is fitted to measured formation enthalpies.", "The states at the Fermi level are averaged over about 0.1 eV.", "A label such as O1 counts that element's sites, in the structure's order.", "The formation energy is relative to fcc Ca, Ni's fitted energy and O₂'s fitted energy.", "r²SCAN+U can choose the wrong magnetic order, or give one to a crystal that really has none."], "caution": "Some of these results are doubtful; see the notes after them.", "structure": {"cell": {"a": 5.089, "c": 8.03}, "sites": [["Ca", "4b", 0, 0.5, 0.25], ["Ni", "4c", 0, 0, 0], ["O", "4a", 0, 0, 0.25], ["O", "8h", 0.1721, 0.6721, 0]], "relaxed_in": "r²SCAN+U (U = 2.4 eV on Ni)", "before_relaxation": {"source": "a calculated one from the Alexandria database", "space_group": "I4/mcm", "cell": {"a": 5.149, "c": 8.192}, "sites": [["Ca", "4b", 0, 0.5, 0.25], ["Ni", "4c", 0, 0, 0], ["O", "4a", 0, 0, 0.25], ["O", "8h", 0.167, 0.667, 0]]}}, "values": {"formation_energy_eV_per_atom": -1.739, "energy_above_hull_meV_per_atom": 113, "band_gap_eV": 0.0, "states_at_fermi_level_per_eV_per_atom": 0.23, "unenhanced_sommerfeld_coefficient_mJ_per_K2_per_mol_of_atoms": 0.55, "density_g_per_cm3": 4.69, "volume_Å3_per_atom": 10.4, "magnetic_order": "ferrimagnetic", "kind_of_order_is_decided_in_this_method": true, "net_moment_μB_per_formula_unit": 0.0, "dimensions_of_bonding": 3, "is_polar": false, "nearest_neighbours_Å": {"Ni–O": 1.88, "Ca–O": 2.36}, "neighbours": {"Ca": "8 O (4 at 2.36 and 4 at 2.54 Å) [4 more O at 3.10 Å]", "Ni": "6 O (4 at 1.88 and 2 at 2.01 Å) [NiO₆ octahedron]", "O1": "2 Ni at 2.01 Å (180° apart) and 4 Ca at 2.54 Å", "O2": "2 Ni at 1.88 Å (145° apart) and 2 Ca at 2.36 Å"}, "shortest_distances_of_other_pairs_Å": {"Ca–Ni": 3.24, "Ca–Ca": 3.6, "Ni–Ni": 3.6}, "lowest_mixture_of_other_formulas": [{"formula": "CaO2", "space_group": "C2/c", "share_of_atoms": 0.487, "formation_energy_eV_per_atom": -2.259, "structure_is_from": "OQMD"}, {"formula": "Ni7O8", "space_group": "Fm-3m", "share_of_atoms": 0.375, "formation_energy_eV_per_atom": -1.166, "structure_is_from": "our own calculations"}, {"formula": "Ca3Ni2O6", "space_group": "R-3c", "share_of_atoms": 0.138, "formation_energy_eV_per_atom": -2.285, "structure_is_by_analogy": true}], "energy_above_that_mixture_meV_per_atom": 113}, "notes_on_the_results": {"notes": ["Through its 8 O, Ca shares edges with 6 Ca and 8 Ni, and corners with 4 Ca. Through its 6 O, Ni shares edges with 8 Ca, and corners with 6 Ni (Ni–O–Ni 145 to 180°).", "Another structure of this formula, one from our own calculations in space group P6_322, lies 102 meV per atom below the crystal. That structure has a formation energy of −1.841 eV per atom and 12.2 Å³ per atom, and is listed with 10 atoms in its primitive cell. On its own mesh of k-points, that structure's gap is 2.0 eV in r²SCAN+U.", "Occupations of the d shells' natural orbitals, out of 1 for each spin, with U = 2.4 eV on Ni: Ni, majority 1.00 × 2, 0.96, 0.84, 0.78 and minority 1.00 × 2, 0.99, 0.29, 0.26.", "The electrons with a U may settle in several states, and this is the lowest that a search found in this cell.", "Its electrons could fill whole bands, but these overlap the next by at least 0.71 eV.", "The crystal comes out as a metal with its U, which suits insulators: a U favours moments, and an order of charges or orbitals that would open a gap can be missed."]}, "run_times": {"relaxation_and_ground_state": ["The learned potential PET-OMat, first guess at the structure, which DFT may not use (10 atoms): 7 s on 4 vCPUs (AMD EPYC).", "r²SCAN+U single point, 32 runs: from 9 s (10 atoms, 200 k-points, light settings) to 1.8 min (20 atoms, 60 k-points, spin-polarised) on 4 vCPUs (Intel Xeon), summing to 15 min.", "r²SCAN+U single point, 3 runs (spin-polarised): from 19 s (20 atoms, 108 k-points, light settings) to 34 s (20 atoms, 500 k-points) on 16 vCPUs (Intel Xeon), summing to 78 s.", "r²SCAN+U search for the lowest filling of the orbitals, 4 runs (spin-polarised, light settings): from 12 s (10 atoms, 3×3×3 k-mesh) to 54 s (20 atoms, 16 k-points) on 4 vCPUs (Intel Xeon), summing to 1.9 min.", "r²SCAN+U relaxation, 5 runs (spin-polarised): from 14 s to 72 s (both of those: 20 atoms, 192 k-points, 8 steps) on 16 vCPUs, summing to 2.3 min.", "r²SCAN+U single point (10 atoms, 200 k-points, spin-polarised, light settings): 70 s on 4 vCPUs (Intel Xeon).", "r²SCAN+U single point with band energies, 4 runs (10 atoms, 800 k-points, spin-polarised): from 5 s (bands at 36 k-points) to 30 s (bands at 585 k-points) on 16 vCPUs, summing to 58 s.", "r²SCAN+U single point with band energies (10 atoms, 800 k-points, bands at 6 k-points, spin-polarised): 34 s on 4 vCPUs (Intel Xeon).", "Together these used 2.5 vCPU-hours."]}}